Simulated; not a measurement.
{"series": "Sn through openings in monolayer 1H-TaS₂", "what_changes": "the opening", "about": "These values are gathered from the members' own records, and the series may have further members that aren't given here. A pair of members is compared in the methods that have both. The methods disagree on it if two put it in opposite orders, each by more than any stated margin, and it's otherwise too close to tell if one is within that margin. Signs are counted likewise. A percentage is null where the mean size is within the margin. Agreement between methods doesn't show that they're right.", "quantities": [{"quantity": "the barrier for one neutral atom to pass through, from where it lands on the upper face (0 where it falls into the opening; a low one can hide a deep trap, as it leaves out the energy to get away), in eV", "methods_and_checks": ["Plane-wave PAW DFT in our DFT code, on a neutral, free-standing sheet. r²SCAN+rVV10 (in TaS₂ and NbS₂, rev-vdW-DF2) relaxed the minima and paths, which the learned potential PET-MAD-S 1.6 proposed, and the other functionals are single points at its structures. The barriers are unchecked, as we found no measured one for a metal's passage through a known opening. Against related measurements, mostly on supported sheets or bulk crystals, r²SCAN+rVV10 missed two of our marks. Taking a top under the free atom's energy plus 0.3 eV as passable, it gave 4 of 5 reported outcomes (3 of them inferred with DFT's help), but not the only one that was blocked, Au at bilayer silica. For K on graphene it gave a binding 46% (0.46 eV) stronger, and a height just over 7% lower, than those on graphite, against marks of 25% and 7%. It met our marks on 6 bond lengths in graphene's holes (1.2% off on average; 4 are EXAFS fits of N-doped carbon powders) and on adatoms' sites and magnetism (5 of 6 right, but not Co's site). The search can miss a lower path or minimum. A second one, with other random starts and twice the effort, moved 5 of 58 random cases' barriers by over 0.1 eV: one down by 0.4 eV (53%), and four up by 8 to 14%. Another learned potential led DFT to a barrier over 0.1 eV lower in 2 of 27 (by 4 to 5%), and to such a deeper minimum in 1 of 28 (by 7% of its binding). Cells about twice as large moved 10 barriers by 0.05 eV on average (1.5% of their mean, but 45% of the smallest), and their binding energies by up to 7%, though the cases that depend most on the k-mesh weren't among them. In 4 cases VASP, on the same structures, differed by up to 0.02 eV in the barrier (at most 8%) and up to 0.13 eV in the binding energy (29% of that one)."], "members": [{"member": "O in place of one S of the upper face", "rev-vdW-DF2": 5.53, "r²SCAN+rVV10": 5.78, "RPBE": 5.4}, {"member": "no defect", "rev-vdW-DF2": 5.87, "r²SCAN+rVV10": 6.15, "RPBE": 5.96}, {"member": "one S vacancy in the upper face", "rev-vdW-DF2": 4.66, "r²SCAN+rVV10": 4.72, "RPBE": 4.79}, {"member": "one Ta vacancy", "note": "A trap lies on the path, out of which the atom has to climb about 1.0 eV in rev-vdW-DF2, more than the barrier from above. In rev-vdW-DF2 the opening holds the atom 1.5 eV more tightly than the perfect sheet does, so getting away costs more than passing.", "rev-vdW-DF2": 0.49, "RPBE": 0.62}, {"member": "two S vacancies, one in each face and as close as they can be", "rev-vdW-DF2": 2.15, "r²SCAN+rVV10": 2.0, "RPBE": 2.49}]}, {"quantity": "the atom's binding energy in the deepest minimum that was found at the opening with the sheet's atoms in their places, from the free atom (positive where it binds), in eV", "methods_and_checks": ["Plane-wave PAW DFT in our DFT code, on a neutral, free-standing sheet. r²SCAN+rVV10 (in TaS₂ and NbS₂, rev-vdW-DF2) relaxed the minima and paths, which the learned potential PET-MAD-S 1.6 proposed, and the other functionals are single points at its structures. The barriers are unchecked, as we found no measured one for a metal's passage through a known opening. Against related measurements, mostly on supported sheets or bulk crystals, r²SCAN+rVV10 missed two of our marks. Taking a top under the free atom's energy plus 0.3 eV as passable, it gave 4 of 5 reported outcomes (3 of them inferred with DFT's help), but not the only one that was blocked, Au at bilayer silica. For K on graphene it gave a binding 46% (0.46 eV) stronger, and a height just over 7% lower, than those on graphite, against marks of 25% and 7%. It met our marks on 6 bond lengths in graphene's holes (1.2% off on average; 4 are EXAFS fits of N-doped carbon powders) and on adatoms' sites and magnetism (5 of 6 right, but not Co's site). The search can miss a lower path or minimum. A second one, with other random starts and twice the effort, moved 5 of 58 random cases' barriers by over 0.1 eV: one down by 0.4 eV (53%), and four up by 8 to 14%. Another learned potential led DFT to a barrier over 0.1 eV lower in 2 of 27 (by 4 to 5%), and to such a deeper minimum in 1 of 28 (by 7% of its binding). Cells about twice as large moved 10 barriers by 0.05 eV on average (1.5% of their mean, but 45% of the smallest), and their binding energies by up to 7%, though the cases that depend most on the k-mesh weren't among them. In 4 cases VASP, on the same structures, differed by up to 0.02 eV in the barrier (at most 8%) and up to 0.13 eV in the binding energy (29% of that one)."], "members": [{"member": "O in place of one S of the upper face", "rev-vdW-DF2": 3.91, "r²SCAN+rVV10": 3.78, "RPBE": 3.1}, {"member": "no defect", "rev-vdW-DF2": 3.88, "RPBE": 3.11}, {"member": "one S vacancy in the upper face", "rev-vdW-DF2": 3.44, "r²SCAN+rVV10": 3.31, "RPBE": 2.75}, {"member": "one Ta vacancy", "rev-vdW-DF2": 5.35, "r²SCAN+rVV10": 5.75, "RPBE": 4.62}, {"member": "two S vacancies, one in each face and as close as they can be", "rev-vdW-DF2": 3.93, "r²SCAN+rVV10": 3.86, "RPBE": 3.14}]}]}